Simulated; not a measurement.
{"formula": "NiIr", "space_group": "C2/m", "property": "surface energy and work function", "of": {"face": "(1 0 0)", "termination": "NiIr, with NiIr at 2.13 Å beneath it as cut"}, "method": {"name": "r²SCAN on a slab", "program": "dft", "known_error": "In our r²SCAN tests, work functions were 0.2 eV too low on average and up to 0.7 (37 faces of 16 crystals), and five elements' mean surface energies within 21% of measurement; compounds' are untested."}, "notes": ["The slab has no spin, so any moment that Ni would take up at the face is left out.", "The surface stress is rough: in our test on one face of a metal, it went from 0.8 to 1.9 N/m with the mesh and the thickness.", "The cut breaks 17.1 Ir–Ir (2.60 Å), 17.1 Ni–Ir (2.63 Å) and 17.1 Ni–Ni (2.57 Å) bonds per nm², for the two new faces together.", "The slab is bare and stoichiometric. A learned potential (PET-OMat) chose its cut and starting positions, from which r²SCAN relaxed it. A reconstruction may have been missed, and no other thickness was tried.", "The values leave out spin–orbit coupling."], "structure": {"cell": {"a": 8.653, "b": 2.677, "c": 4.375, "beta": 100.74}, "sites": [["Ni", "4i", 0.1258, 0, 0.3843], ["Ir", "4i", 0.3752, 0, 0.1208]], "relaxed_in": "r²SCAN", "starting_structure": "a calculated one from the Alexandria database", "slab": {"atoms": 16, "thickness_A": 17.0, "surface_cell": {"a": 2.68, "b": 4.38, "gamma": 90.0}}}, "values": {"surface_energy_J_per_m2": 2.47, "work_function_eV": 5.25, "tensile_surface_stress_averaged_over_directions_N_per_m": 4.1, "outer_atoms_move_out_from_slab_middle_A": {"Ir": -0.07, "Ni": -0.02}}, "ground_state": {"method": "r²SCAN", "program": "dft", "energy_above_hull_meV_per_atom": 27, "magnetic_order": "none"}, "notes_on_the_results": {"notes": ["Another cut of this face gives 2.54 J/m².", "The remaining notes are on the crystal's structure and ground state.", "The crystal lies 27 meV per atom above another structure of this formula, one from Alexandria in space group I4_1/amd."]}, "run_times": {"this_property": ["The learned potential PET-OMat, first guess at the structure, which DFT may not use (4 atoms): 9 s on 4 vCPUs (AMD EPYC).", "The learned potential PET-OMat, screening and relaxations of candidate slabs, 3 runs (at most 112 atoms): from 29 s (1 face) to 62 s (13 faces) on 16 vCPUs, summing to 2.1 min.", "r²SCAN relaxation in a fixed cell, 4 runs (cell with vacuum): from 28 s (16 atoms, 112 k-points, 4 steps) to 88 s (28 atoms, 64 k-points, 4 steps) on 16 vCPUs (Intel Xeon), summing to 3.3 min.", "r²SCAN single point, 7 runs: from 26 s (16 atoms, 273 k-points, cell with vacuum) to 1.7 min (28 atoms, 132 k-points, cell with vacuum) on 16 vCPUs (Intel Xeon), summing to 5.4 min.", "Together these used 2.9 vCPU-hours.", "These runs were for 4 cuts of its faces together."]}}